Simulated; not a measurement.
{"formula": "Ca3InP3", "space_group": "Pnma", "property": "point defect", "of": {"defect": "C on P's site", "site": ["P", "4c", 0.0511, 0.25, 0.367]}, "method": {"name": "r²SCAN supercell at one k-point, searched from several starting structures in PBEsol, corrected for its size, and set against HSE06's band edges", "program": "VASP 6.6.1, with our DFT code for the band edges and the permittivity, and pydefect 0.10.1 for the correction", "known_error": "Twenty-four acceptors' levels were 0.26 eV from measured ones on average, and mostly too deep, and localised holes were up to 0.8 eV too deep; formation energies were 0.5 eV off for Schottky and Frenkel pairs, nearly all in halides, and a like calculation of neutral oxygen vacancies was 0.8 eV off."}, "notes": ["Only the nearest neighbours are listed, so longer bonds may be left out.", "The remaining notes are on the crystal's structure and ground state.", "The gap in r²SCAN is typically 20 to 30% too narrow, by our tests."], "caution": "Some of these results are doubtful; see the notes after them.", "values": {"host_band_gap_eV": 1.68, "stable_charges": [0, -1], "further_charges_may_be_stable": true, "transition_levels": [{"charges": "0/-1", "above_valence_band_eV": 0.08, "below_conduction_band_eV": 1.59}], "formation_energy_with_fermi_level_at_valence_band_top_eV": {"0": 3.08, "-1": 3.16}, "formation_energy_with_fermi_level_in_mid_gap_eV": 2.33, "growth_for_these_energies": {"favours_the_defect": "most", "chemical_potentials_from_elements_at_0_K_eV": {"C": 0.0, "P": -1.17}, "in_equilibrium_with": ["elemental C", "solid Ca₁₁InP₉ (structure by analogy)", "solid CaIn₂ from the Materials Project"]}, "unpaired_electrons": {"0": 1, "-1": 0}}, "structure": {"cell": {"a": 12.064, "b": 4.145, "c": 13.512}, "sites": [["Ca", "4c", 0.0665, 0.25, 0.1016], ["Ca", "4c", 0.2698, 0.25, 0.2896], ["Ca", "4c", 0.3471, 0.25, 0.0053], ["In", "4c", 0.0508, 0.25, 0.7], ["P", "4c", 0.0511, 0.25, 0.367], ["P", "4c", 0.1028, 0.25, 0.8865], ["P", "4c", 0.2526, 0.25, 0.6287]], "relaxed_in": "r²SCAN", "starting_structure": "a calculated one from the Materials Project"}, "ground_state": {"method": "r²SCAN", "program": "our DFT code", "energy_above_hull_meV_per_atom": 0, "magnetic_order": "none"}, "notes_on_the_results": {"notes": ["Charges from +1 to −1 were calculated, in a supercell of 84 atoms whose images lie 12.1 Å apart. There, at one mean-value k-point, away from Γ, VASP relaxed 13 defect structures with PBEsol, and then, with r²SCAN, the best at each charge that the defect held. A relaxation stops, often at its first step in the second functional, once it is predicted to gain under 4 meV more in the first or 8 meV in the second, and that gain is counted. One that runs out of steps may have up to 50 meV left. The size correction (after Kumagai and Oba) uses a static permittivity of 16 to 22 by axis. Of three sites it is on the one that is lowest at a charge of −1, by 0.64 and 1.15 eV in PBEsol. Its other charges were started only there, and on another site its levels may differ.", "Aligned by the mean electrostatic potential, HSE06's valence-band top lies 0.25 eV below r²SCAN's, and its conduction-band bottom 0.11 eV above r²SCAN's, whose gap is 1.31 eV with the supercell's settings. Unless it is said below, a deep level stays put while those edges move, so its depth changes by that edge's shift.", "At the level (0/−1) the hole is localised on a single C (one with 4 Ca and 2 In neighbours), though it is at the point of spreading. Its energy is taken from the orbital that it empties, in the distorted cell with that orbital filled, since r²SCAN would spread it out, and moves with the valence-band top from r²SCAN to HSE06. In our tests holes that spread this far over their neighbours came out 0.2 to 0.3 eV too deep in a cell of the usual size. So this acceptor may really be shallow. It isn't known whether the defect can turn positive, since no starting structure put a second hole into the first one's distortion.", "At a charge of −1, it has 2 In at 2.30 Å and 4 Ca at 2.63 to 2.76 Å, where P had 2 In at 2.57 Å and 4 Ca at 2.84 to 3.05 Å. At a charge of 0 the defect has the localised hole. 38% of its orbital is on one C. The C's 2 bonds to In, of 2.30 Å, lengthen by 0.01 Å, and its 4 bonds to Ca, of 2.63 to 2.76 Å, change by between −0.01 and +0.22 Å.", "These further numbers aren't settled. The distortion that traps the hole costs 0.24 eV, so that its light would peak at 1.36 eV."]}, "run_times": {"this_property": ["Our DFT code, r²SCAN single point (28 atoms, 20 k-points): 23 s on 4 vCPUs (Intel Xeon 6975P-C).", "Our DFT code, HSE06 single point with band energies (28 atoms, 12 k-points, bands at 1 k-point): 2.0 min on 32 vCPUs (Intel Xeon).", "Our DFT code, r²SCAN single point with band energies (28 atoms, 32 k-points, bands at 4 k-points): 13 s on 16 vCPUs (Intel Xeon).", "Our DFT code, r²SCAN DFPT Γ-point phonons, permittivity and Born charges with their ground state (28 atoms, 40 k-points, 176-point k-mesh for the density and further k-points of its own for the field's response): 7.5 min on 16 vCPUs (AMD EPYC).", "pydefect, finite-size charge corrections, 16 runs: 2 to 3 s each on 4 vCPUs (AMD EPYC), summing to 39 s.", "Its runs, timed or not, include those on the perfect crystal, and any on an element, but not those behind its hull of competing phases."]}}